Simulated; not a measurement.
{"series": "CCHCHCHCO*, on the clean faces of conductors", "what_changes": "the face", "about": "These values are gathered from the members' own records, and the series may have further members that aren't given here. A pair of members is compared in the methods that have both. The methods disagree on it if two put it in opposite orders, each by more than any stated margin, and it's otherwise too close to tell if one is within that margin. Signs are counted likewise. A percentage is null where the mean size is within the margin. Agreement between methods doesn't show that they're right.", "quantities": [{"quantity": "the energy of 5 CH4(g) + H2O(g) → CCHCHCHCO* + 9.5 H2(g), in eV", "methods_and_checks": ["Plane-wave PAW DFT. rev-vdW-DF2 made the structures and vibrations, from starts that learned potentials proposed, and r²SCAN+rVV10, optB88-vdW and RPBE are single points on those structures. optB88-vdW is close kin to rev-vdW-DF2, so their agreement shows little, and RPBE has no dispersion, so it binds large fragments too weakly. A star marks what is adsorbed. Each fragment is alone in its cell on a clean face, where a film that grows is crowded and rough. Energies are electronic, with no zero-point energy unless they say so. Against 9 binding energies of H, O and small molecules on Ru, Rh and Ir, derived from measurements, the mean absolute error was 0.33 eV (29% of the mean size) in rev-vdW-DF2, 0.49 (43%) in r²SCAN+rVV10, 0.33 (29%) in optB88-vdW and 0.29 (25%) in RPBE. In rev-vdW-DF2, all of them were too strong. RPBE's error is mostly that of NH₃ and two alkanes, which it binds too weakly or not at all. In rev-vdW-DF2, 7 differences between them of over 0.2 eV (0.61 on average) were 25% off, and 100% had the right sign. So rev-vdW-DF2 missed our pass mark (0.2 eV and 25%, with differences under 50% off and 85% right in sign). Trends between faces are barely tested. No measured case had a halogen, a precursor or a large ligand, or was on Mo or a compound."], "members": [{"member": "Co(0001)", "note": "It changes the cell's moment by -3.4 μB in rev-vdW-DF2, but by -1.3 in r²SCAN+rVV10, so their magnetic states may differ.", "rev-vdW-DF2": 5.59, "r²SCAN+rVV10": 6.68, "optB88-vdW": 5.65, "RPBE": 7.92}, {"member": "Ir(100)", "rev-vdW-DF2": 4.67, "r²SCAN+rVV10": 5.21, "optB88-vdW": 4.78, "RPBE": 6.61}, {"member": "Ni(111)", "rev-vdW-DF2": 5.7, "r²SCAN+rVV10": 6.42, "optB88-vdW": 5.77, "RPBE": 7.89}, {"member": "Pt(111)", "rev-vdW-DF2": 5.43, "r²SCAN+rVV10": 5.83, "optB88-vdW": 5.52, "RPBE": 7.43}, {"member": "Rh(100)", "rev-vdW-DF2": 4.73, "r²SCAN+rVV10": 5.14, "optB88-vdW": 4.83, "RPBE": 6.9}, {"member": "Rh(111)", "rev-vdW-DF2": 5.01, "r²SCAN+rVV10": 5.46, "optB88-vdW": 5.11, "RPBE": 7.17}, {"member": "Rh(211)", "rev-vdW-DF2": 4.38, "r²SCAN+rVV10": 4.85, "optB88-vdW": 4.46, "RPBE": 6.66}], "agreement": {"margin": 0.05, "all methods but RPBE": {"on_each_member's_sign": {"agree": 7, "disagree": 0}, "on_each_pair's_order": {"agree": 19, "disagree": 2}}, "all methods": {"on_each_member's_sign": {"agree": 7, "disagree": 0}, "on_each_pair's_order": {"agree": 18, "disagree": 2, "too_close_to_tell": 1}}, "r²SCAN+rVV10 against rev-vdW-DF2": {"on_each_member's_sign": {"agree": 7, "disagree": 0}, "on_each_pair's_order": {"agree": 19, "disagree": 2}, "mean_difference": 0.583, "mean_absolute_difference_as_percent_of_the_mean_size": 11.5, "mean_absolute_difference_in_changes_between_members_as_percent_of_their_mean_size": 42.8}, "optB88-vdW against rev-vdW-DF2": {"on_each_member's_sign": {"agree": 7, "disagree": 0}, "on_each_pair's_order": {"agree": 20, "disagree": 0, "too_close_to_tell": 1}, "mean_difference": 0.0871, "mean_absolute_difference_as_percent_of_the_mean_size": 1.7, "mean_absolute_difference_in_changes_between_members_as_percent_of_their_mean_size": 3.5}, "RPBE against rev-vdW-DF2": {"on_each_member's_sign": {"agree": 7, "disagree": 0}, "on_each_pair's_order": {"agree": 19, "disagree": 0, "too_close_to_tell": 2}, "mean_difference": 2.15, "mean_absolute_difference_as_percent_of_the_mean_size": 42.4, "mean_absolute_difference_in_changes_between_members_as_percent_of_their_mean_size": 27.1}}}]}